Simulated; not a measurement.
{"formula": "MgCoF5", "space_group": "P2_1/c", "property": "band gap", "method": {"name": "HSE06, without phonons or spin–orbit coupling", "program": "dft", "known_error": "In our tests on 44 magnetic insulators of 3d metals, HSE06 missed the measured gap, mostly an edge of absorption, by 0.7 eV on average, and was usually too wide."}, "notes": ["Excitations within a partly filled d shell can absorb light far below this gap.", "Coordinates of k are in the reciprocal axes of the conventional cell.", "The remaining notes are on the crystal's structure and ground state.", "r²SCAN+U can choose the wrong magnetic order, or give one to a crystal that really has none."], "values": {"band_gap_eV": 4.08, "gap_type": "direct", "valence_top_at": "Γ", "conduction_bottom_at": "Γ", "least_direct_gap_eV": 4.08, "sizes_of_the_largest_moments_within_atomic_spheres_μB": {"Co": 3.17, "F": 0.14}}, "structure": {"cell": {"a": 5.061, "b": 9.464, "c": 7.321, "beta": 109.31}, "sites": [["Mg", "4e", 0.0254, 0.0142, 0.2299], ["Co", "4e", 0.3943, 0.2416, 0.6234], ["F", "4e", 0.0882, 0.1172, 0.6021], ["F", "4e", 0.1412, 0.1081, 0.0081], ["F", "4e", 0.2938, 0.6405, 0.3378], ["F", "4e", 0.3284, 0.1769, 0.3557], ["F", "4e", 0.3641, 0.5967, 0.7704]], "relaxed_in": "r²SCAN+U (U = 2.3 eV on Co)", "starting_structure": "a calculated one from the Alexandria database"}, "ground_state": {"method": "r²SCAN+U", "program": "dft", "energy_above_hull_meV_per_atom": 48, "band_gap_eV": 2.43, "magnetic_order": "antiferromagnetic"}, "notes_on_the_results": {"notes": ["The conduction bands are as low at the zone-boundary point k = (0, 0, 0.5), to within 0.01 eV.", "The remaining notes are on the crystal's structure and ground state.", "Another structure of this formula, one built by analogy with a form of ZnCoF₅, in space group P-1, lies 14 meV per atom below the crystal."]}, "run_times": {"this_property": ["HSE06 single point with band energies (28 atoms, 24 k-points, bands at 4 k-points, spin-polarised): 3.7 min on 16 vCPUs (Intel Xeon)."]}}